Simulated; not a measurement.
{"material": "amorphous Si₁O₀.₈N₀.₈ on Si₃Ge", "family": "amorphous insulators on silicon, germanium and other cubic channels", "design": {"channel": "Si3Ge", "host": "Si", "guest": null, "share": 0.2, "nitrogen": 0.5}, "what": "one periodic stack of amorphous Si₁O₀.₈N₀.₈ and Si₃Ge(001), with two interfaces", "formula": "Ge24N50O51Si119", "method": "A stack is periodic, with two abrupt interfaces on Si₃Ge(001), and has no native oxide, interlayer, hydrogen or fixed charge. The insulator has just enough extra anions to take the electrons of the faces' cut bonds. The channel is an unstrained, ordered cell of eight atoms, and not a random alloy. The insulator was melted and quenched between the faces by the learned potential PET-MAD, with every mass set to 25 u, under restraints that keep the channel whole, its back bonds free of anions, the anions apart and the film unpolarised. Then r²SCAN relaxed it for up to about eight steps at one k-point, with the channel's inner planes held, and lined up the two sides by the potentials at their atoms. The insulator's edges are medians over 5 cells of the glass alone, which PET-MAD quenched and r²SCAN relaxed. They are from PBE0 with 1/ε∞ of exact exchange, in one snapshot of PET-MAD's zero-point and 300 K vibrations. The channel's edges are HSE06's at r²SCAN's lattice, with the valence edge raised as spin–orbit coupling raises r²SCAN's. The code is our DFT code, but for the channel's lattice and spin–orbit shift and the glass's ε∞, which are VASP's.", "check_against_measurements": {"summary": "This method failed its check, against internal photoemission from one group on 12 channels and photoemission from seven groups on silicon. Between channels, a change in the insulator's conduction edge over the channel's valence edge was 0.68 eV off (root mean square), where 0.5 was allowed and predicting no change gives 0.70. A change of insulator was 0.69 eV off for electrons, against 0.64, and 0.87 for holes, against 0.92. Without silica, both were about twice as far off as predicting no change. Against internal photoemission, the conduction edges of insulators other than silica lay 0.5 eV too low on silicon, on average, and 0.5 eV too high on germanium. Barriers for holes were 0.7 eV too high on average, and Al₂O₃'s and HfO₂'s on silicon 0.9 to 2.3 eV too high. Nine of the alloy channels weren't compared, SiGe among them. The channel's gap, which the barrier for electrons subtracts, is unchecked, as are the density, the permittivity and the bonds.", "properties": {}}, "caveats": ["The potential feels no long-range field, and it sets where the ions near the interface end up, and so the interface's dipole. Melting eight pairs again in r²SCAN moved their mean barriers by up to 0.7 eV, and the standard errors leave that out.", "A stack has a gap if r²SCAN gives it over 0.3 eV at its one k-point. The others are averaged in, and the mean is unsound if they are the majority.", "By our own rule, a cell is partly crystallised if its cations' strongest Bragg peak is over half a perfect crystal's. Glassy ones have 0.15 to 0.4 of it, and some lie between.", "The hybrid's gaps of these glasses can miss those of real films by about 2 eV either way. Silica's is 9.9 eV against a measured 8.9 (Afanas'ev and Stesmans, 2000)."], "against_photoemission": "This very pair wasn't compared. In the check's SiO₂ on Si, the insulator's conduction edge over the channel's valence edge is 0.11 eV below the median of 3 series of measurements (whose values span 0.2 eV), and the barrier for holes is 1.13 eV above the median of 5 series of measurements (whose values span 0.5 eV). Nitrogen moves the valence edge, and this design may miss by another amount.", "this_stack": {"electron_barrier_ev": 3.573, "hole_barrier_ev": 1.939, "r2scan_gap_at_one_k_point_ev": 0.385}, "mean_of_all_stacks": {"electron_barrier_ev": null, "hole_barrier_ev": null, "percent_with_a_gap": 20.0}, "partly_crystallised": false, "strongest_bragg_peak_of_the_cations": 0.24, "mean_atom_of_the_channel_faces": {"bonds_to_insulator_anions": 1.875, "bonds_to_insulator_cations": 0.188, "bonds_along_the_face": 0.0, "share_with_under_four_bonds": 0.062}, "largest_force_left_ev_angstrom": 0.148, "quench_ps": 13.8, "structure_from_learned_potential": {"lattice_angstrom": [[10.99, 0.0, 0.0], [0.0, 10.99, 0.0], [0.0, 0.0, 31.767]], "sites_fractional": [["Si", 0.974, 0.0137, 0.4362], ["Si", 0.2652, 0.2232, 0.4239], ["Si", 0.9809, 0.4561, 0.4252], ["Si", 0.2695, 0.7551, 0.4405], ["Si", 0.4893, 0.9488, 0.4336], ["Si", 0.748, 0.2826, 0.442], ["Si", 0.4249, 0.4625, 0.4342], ["Si", 0.7889, 0.7818, 0.4364], ["Ge", 0.1218, 0.3463, 0.3849], ["Si", 0.3953, 0.101, 0.3872], ["Ge", 0.1236, 0.8798, 0.3981], ["Si", 0.3583, 0.6219, 0.3889], ["Ge", 0.6078, 0.3814, 0.396], ["Si", 0.8557, 0.1385, 0.392], ["Ge", 0.6295, 0.852, 0.3892], ["Si", 0.883, 0.6262, 0.3933], ["Si", 0.9863, 0.2375, 0.3436], ["Ge", 0.2491, 0.9924, 0.3469], ["Si", 0.0037, 0.7527, 0.3491], ["Ge", 0.2409, 0.4929, 0.3447], ["Si", 0.5026, 0.2481, 0.3471], ["Ge", 0.7461, 0.9983, 0.3473], ["Si", 0.494, 0.7384, 0.3459], ["Ge", 0.7454, 0.5042, 0.3496], ["Si", 0.1236, 0.1264, 0.3027], ["Si", 0.3764, 0.3736, 0.3027], ["Si", 0.1236, 0.6264, 0.3027], ["Si", 0.3764, 0.8736, 0.3027], ["Si", 0.6236, 0.1264, 0.3027], ["Si", 0.8764, 0.3736, 0.3027], ["Si", 0.6236, 0.6264, 0.3027], ["Si", 0.8764, 0.8736, 0.3027], ["Si", 0.9986, 0.0014, 0.2604], ["Si", 0.2514, 0.2486, 0.2604], ["Si", 0.9986, 0.5014, 0.2604], ["Si", 0.2514, 0.7486, 0.2604], ["Si", 0.4986, 0.0014, 0.2604], ["Si", 0.7514, 0.2486, 0.2604], ["Si", 0.4986, 0.5014, 0.2604], ["Si", 0.7514, 0.7486, 0.2604], ["Ge", 0.1236, 0.3736, 0.2172], ["Si", 0.3764, 0.1264, 0.2172], ["Ge", 0.1236, 0.8736, 0.2172], ["Si", 0.3764, 0.6264, 0.2172], ["Ge", 0.6236, 0.3736, 0.2172], ["Si", 0.8764, 0.1264, 0.2172], ["Ge", 0.6236, 0.8736, 0.2172], ["Si", 0.8764, 0.6264, 0.2172], ["Si", 0.9986, 0.2486, 0.173], ["Ge", 0.2514, 0.0014, 0.173], ["Si", 0.9986, 0.7486, 0.173], ["Ge", 0.2514, 0.5014, 0.173], ["Si", 0.4986, 0.2486, 0.173], ["Ge", 0.7514, 0.0014, 0.173], ["Si", 0.4986, 0.7486, 0.173], ["Ge", 0.7514, 0.5014, 0.173], ["Si", 0.1236, 0.1264, 0.1297], ["Si", 0.3764, 0.3736, 0.1297], ["Si", 0.1236, 0.6264, 0.1297], ["Si", 0.3764, 0.8736, 0.1297], ["Si", 0.6236, 0.1264, 0.1297], ["Si", 0.8764, 0.3736, 0.1297], ["Si", 0.6236, 0.6264, 0.1297], ["Si", 0.8764, 0.8736, 0.1297], ["Si", 0.9962, 0.0047, 0.0892], ["Si", 0.2644, 0.2418, 0.0878], ["Si", 0.9959, 0.4977, 0.0855], ["Si", 0.2513, 0.7513, 0.0879], ["Si", 0.5008, 0.9979, 0.0867], ["Si", 0.7549, 0.2569, 0.087], ["Si", 0.4977, 0.5012, 0.0889], ["Si", 0.7432, 0.7562, 0.085], ["Ge", 0.1304, 0.3576, 0.0471], ["Si", 0.3975, 0.13, 0.0408], ["Ge", 0.1263, 0.8863, 0.0459], ["Si", 0.3765, 0.6256, 0.0468], ["Ge", 0.621, 0.381, 0.0446], ["Si", 0.8911, 0.1382, 0.0459], ["Ge", 0.6015, 0.8666, 0.0374], ["Si", 0.8638, 0.6284, 0.0422], ["Si", 0.0598, 0.2063, 0.9988], ["Ge", 0.2592, 0.0029, 0.9992], ["Si", 0.0225, 0.732, 0.01], ["Ge", 0.2287, 0.5151, 0.0062], ["Si", 0.5333, 0.2473, 0.9946], ["Ge", 0.7342, 0.0308, 0.0099], ["Si", 0.4645, 0.7219, 0.9885], ["Ge", 0.7018, 0.539, 0.996], ["Si", 0.0291, 0.5324, 0.5124], ["N", 0.5539, 0.6575, 0.5951], ["Si", 0.2082, 0.9222, 0.8443], ["O", 0.7243, 0.8401, 0.6185], ["N", 0.9665, 0.4545, 0.8986], ["Si", 0.0502, 0.8322, 0.8859], ["O", 0.4345, 0.0641, 0.8036], ["N", 0.5726, 0.4396, 0.5377], ["Si", 0.6277, 0.9299, 0.6406], ["Si", 0.7631, 0.1514, 0.7694], ["O", 0.8825, 0.8971, 0.4341], ["Si", 0.5392, 0.9638, 0.8002], ["N", 0.0234, 0.5619, 0.6133], ["Si", 0.643, 0.7109, 0.92], ["Si", 0.6748, 0.4043, 0.7483], ["O", 0.1184, 0.6427, 0.6864], ["N", 0.9917, 0.0722, 0.4878], ["O", 0.2751, 0.3578, 0.5891], ["Si", 0.7713, 0.1437, 0.9404], ["O", 0.9471, 0.0529, 0.6551], ["N", 0.9549, 0.8766, 0.5422], ["N", 0.1537, 0.9584, 0.8941], ["O", 0.0588, 0.4669, 0.4686], ["N", 0.9491, 0.4498, 0.6899], ["N", 0.404, 0.6604, 0.537], ["Si", 0.0275, 0.0857, 0.6139], ["Si", 0.0767, 0.5233, 0.7967], ["O", 0.6852, 0.6414, 0.8065], ["O", 0.5687, 0.9701, 0.4762], ["Si", 0.3752, 0.0731, 0.7083], ["N", 0.3493, 0.7614, 0.9561], ["O", 0.3581, 0.3307, 0.4371], ["O", 0.0237, 0.318, 0.9674], ["O", 0.9387, 0.0998, 0.5722], ["Si", 0.2942, 0.9821, 0.6162], ["N", 0.9174, 0.8443, 0.9062], ["N", 0.5528, 0.2212, 0.8665], ["O", 0.966, 0.662, 0.4991], ["Si", 0.6446, 0.3234, 0.8365], ["O", 0.2112, 0.0421, 0.8156], ["Si", 0.1869, 0.7131, 0.7245], ["O", 0.3377, 0.4484, 0.7778], ["N", 0.3833, 0.3989, 0.8804], ["N", 0.735, 0.1962, 0.8209], ["N", 0.3469, 0.1297, 0.6019], ["N", 0.7059, 0.995, 0.6813], ["O", 0.0787, 0.2117, 0.8966], ["Si", 0.9072, 0.4028, 0.7399], ["Si", 0.7255, 0.3141, 0.6213], ["Si", 0.1504, 0.6137, 0.5845], ["N", 0.277, 0.5187, 0.9489], ["Si", 0.8745, 0.75, 0.5252], ["O", 0.1211, 0.8396, 0.7416], ["Si", 0.3959, 0.2423, 0.8701], ["N", 0.6771, 0.7843, 0.7371], ["Si", 0.2833, 0.4431, 0.6305], ["O", 0.5243, 0.8343, 0.6595], ["Si", 0.5029, 0.1633, 0.5989], ["Si", 0.5894, 0.7101, 0.7739], ["Si", 0.8814, 0.5382, 0.5883], ["N", 0.1358, 0.9795, 0.6024], ["Si", 0.0533, 0.7706, 0.7825], ["N", 0.0116, 0.4069, 0.7753], ["N", 0.7856, 0.301, 0.7471], ["N", 0.7634, 0.6366, 0.8964], ["O", 0.7753, 0.4605, 0.9545], ["Si", 0.6376, 0.9391, 0.7257], ["O", 0.1401, 0.7543, 0.5741], ["N", 0.6559, 0.1628, 0.9775], ["N", 0.8115, 0.6683, 0.5671], ["O", 0.5053, 0.6053, 0.7529], ["N", 0.7484, 0.0594, 0.8972], ["Si", 0.8275, 0.097, 0.6811], ["N", 0.1281, 0.6467, 0.9872], ["O", 0.9919, 0.6003, 0.8323], ["Si", 0.804, 0.9281, 0.9216], ["O", 0.1807, 0.9529, 0.5199], ["Si", 0.658, 0.104, 0.8583], ["N", 0.5867, 0.4041, 0.7938], ["O", 0.7954, 0.2261, 0.6562], ["N", 0.708, 0.442, 0.8646], ["N", 0.1272, 0.6856, 0.9007], ["O", 0.2884, 0.1297, 0.7448], ["N", 0.5895, 0.6434, 0.967], ["N", 0.3142, 0.9759, 0.6708], ["Si", 0.5136, 0.5596, 0.5558], ["O", 0.9331, 0.4691, 0.5452], ["O", 0.6798, 0.8482, 0.9325], ["O", 0.3142, 0.1492, 0.9007], ["O", 0.4028, 0.4271, 0.6574], ["N", 0.6896, 0.2593, 0.4873], ["O", 0.4333, 0.1933, 0.6877], ["O", 0.3684, 0.5156, 0.4775], ["Si", 0.2276, 0.2185, 0.5861], ["Si", 0.6368, 0.3005, 0.5343], ["Si", 0.9858, 0.3092, 0.9181], ["O", 0.8462, 0.2602, 0.9217], ["Si", 0.0663, 0.5187, 0.6648], ["O", 0.367, 0.5979, 0.834], ["N", 0.548, 0.6846, 0.8768], ["N", 0.5736, 0.2804, 0.6305], ["Si", 0.3087, 0.137, 0.7956], ["O", 0.5711, 0.0371, 0.6125], ["O", 0.6014, 0.9732, 0.8463], ["Si", 0.2278, 0.6715, 0.9438], ["O", 0.3786, 0.8579, 0.4472], ["O", 0.8602, 0.0992, 0.7319], ["Si", 0.6802, 0.7412, 0.5836], ["N", 0.4762, 0.9543, 0.7257], ["O", 0.8399, 0.6767, 0.6807], ["O", 0.2687, 0.5813, 0.6129], ["N", 0.757, 0.7873, 0.4897], ["N", 0.6619, 0.0268, 0.7684], ["Si", 0.4734, 0.4626, 0.7608], ["O", 0.5352, 0.1987, 0.551], ["O", 0.7462, 0.2886, 0.5719], ["O", 0.8647, 0.3754, 0.4381], ["N", 0.1437, 0.6409, 0.7711], ["N", 0.319, 0.2674, 0.8237], ["N", 0.5009, 0.8078, 0.8002], ["Si", 0.1739, 0.1034, 0.9139], ["O", 0.1765, 0.1907, 0.5386], ["Si", 0.4041, 0.8588, 0.6892], ["N", 0.0803, 0.8376, 0.8302], ["O", 0.9127, 0.7401, 0.7633], ["N", 0.8422, 0.0193, 0.9654], ["O", 0.3251, 0.7439, 0.7072], ["Si", 0.6685, 0.5958, 0.855], ["N", 0.1691, 0.5574, 0.5336], ["Si", 0.8207, 0.5279, 0.6764], ["N", 0.7815, 0.4696, 0.627], ["Si", 0.4292, 0.7304, 0.843], ["N", 0.7688, 0.5274, 0.7313], ["Si", 0.9026, 0.0209, 0.5308], ["Si", 0.3191, 0.4444, 0.8315], ["N", 0.5953, 0.8348, 0.5494], ["O", 0.1085, 0.2094, 0.6175], ["O", 0.3278, 0.8358, 0.8526], ["Si", 0.8059, 0.6961, 0.7315], ["N", 0.5473, 0.3921, 0.7177], ["N", 0.4526, 0.3321, 0.9626], ["Si", 0.6624, 0.9061, 0.5092], ["Si", 0.106, 0.8881, 0.56], ["Si", 0.4935, 0.3217, 0.6741], ["O", 0.1735, 0.4192, 0.663], ["Si", 0.8072, 0.4898, 0.9054], ["Si", 0.3858, 0.4257, 0.9317], ["N", 0.3605, 0.8683, 0.5916], ["O", 0.1669, 0.4789, 0.8408], ["Si", 0.0636, 0.5608, 0.8755], ["N", 0.1533, 0.1088, 0.9695], ["Si", 0.1436, 0.09, 0.5033], ["Si", 0.4566, 0.7775, 0.5699], ["O", 0.2138, 0.1354, 0.4612], ["O", 0.7586, 0.0138, 0.5221], ["Si", 0.291, 0.617, 0.5037]]}, "structure_after_r2scan": {"lattice_angstrom": [[10.99, 0.0, 0.0], [0.0, 10.99, 0.0], [0.0, 0.0, 31.767]], "sites_fractional": [["Si", 0.9719, 0.0133, 0.4361], ["Si", 0.2719, 0.2249, 0.4247], ["Si", 0.9815, 0.456, 0.4253], ["Si", 0.2691, 0.7603, 0.4408], ["Si", 0.4871, 0.9525, 0.4323], ["Si", 0.7512, 0.2779, 0.4407], ["Si", 0.4234, 0.46, 0.4395], ["Si", 0.7875, 0.7827, 0.4358], ["Ge", 0.1287, 0.3505, 0.3864], ["Si", 0.3947, 0.1023, 0.3862], ["Ge", 0.1248, 0.8798, 0.3965], ["Si", 0.3641, 0.6221, 0.3901], ["Ge", 0.6068, 0.384, 0.3944], ["Si", 0.8578, 0.137, 0.3897], ["Ge", 0.6281, 0.8531, 0.3892], ["Si", 0.8835, 0.6268, 0.3938], ["Si", 0.9913, 0.2418, 0.3443], ["Ge", 0.2493, 0.9942, 0.3462], ["Si", 0.0024, 0.7522, 0.3488], ["Ge", 0.2456, 0.495, 0.3453], ["Si", 0.5021, 0.2481, 0.3466], ["Ge", 0.7452, 0.9981, 0.3469], ["Si", 0.4951, 0.7388, 0.3459], ["Ge", 0.748, 0.5049, 0.3494], ["Si", 0.1236, 0.1264, 0.3027], ["Si", 0.3764, 0.3736, 0.3027], ["Si", 0.1236, 0.6264, 0.3027], ["Si", 0.3764, 0.8736, 0.3027], ["Si", 0.6236, 0.1264, 0.3027], ["Si", 0.8764, 0.3736, 0.3027], ["Si", 0.6236, 0.6264, 0.3027], ["Si", 0.8764, 0.8736, 0.3027], ["Si", 0.9986, 0.0014, 0.2604], ["Si", 0.2514, 0.2486, 0.2604], ["Si", 0.9986, 0.5014, 0.2604], ["Si", 0.2514, 0.7486, 0.2604], ["Si", 0.4986, 0.0014, 0.2604], ["Si", 0.7514, 0.2486, 0.2604], ["Si", 0.4986, 0.5014, 0.2604], ["Si", 0.7514, 0.7486, 0.2604], ["Ge", 0.1236, 0.3736, 0.2172], ["Si", 0.3764, 0.1264, 0.2172], ["Ge", 0.1236, 0.8736, 0.2172], ["Si", 0.3764, 0.6264, 0.2172], ["Ge", 0.6236, 0.3736, 0.2172], ["Si", 0.8764, 0.1264, 0.2172], ["Ge", 0.6236, 0.8736, 0.2172], ["Si", 0.8764, 0.6264, 0.2172], ["Si", 0.9986, 0.2486, 0.173], ["Ge", 0.2514, 0.0014, 0.173], ["Si", 0.9986, 0.7486, 0.173], ["Ge", 0.2514, 0.5014, 0.173], ["Si", 0.4986, 0.2486, 0.173], ["Ge", 0.7514, 0.0014, 0.173], ["Si", 0.4986, 0.7486, 0.173], ["Ge", 0.7514, 0.5014, 0.173], ["Si", 0.1236, 0.1264, 0.1297], ["Si", 0.3764, 0.3736, 0.1297], ["Si", 0.1236, 0.6264, 0.1297], ["Si", 0.3764, 0.8736, 0.1297], ["Si", 0.6236, 0.1264, 0.1297], ["Si", 0.8764, 0.3736, 0.1297], ["Si", 0.6236, 0.6264, 0.1297], ["Si", 0.8764, 0.8736, 0.1297], ["Si", 0.9944, 0.0067, 0.0895], ["Si", 0.2639, 0.2412, 0.0862], ["Si", 0.9965, 0.4957, 0.0845], ["Si", 0.248, 0.753, 0.0889], ["Si", 0.4986, 0.001, 0.0864], ["Si", 0.7547, 0.2599, 0.0864], ["Si", 0.496, 0.5032, 0.0894], ["Si", 0.7416, 0.7565, 0.0849], ["Ge", 0.1327, 0.3582, 0.0439], ["Si", 0.3926, 0.1226, 0.0371], ["Ge", 0.1206, 0.8848, 0.0467], ["Si", 0.3752, 0.6311, 0.0482], ["Ge", 0.6137, 0.3815, 0.044], ["Si", 0.8898, 0.1388, 0.0455], ["Ge", 0.6038, 0.8757, 0.0371], ["Si", 0.8543, 0.6225, 0.0419], ["Si", 0.0589, 0.2006, 0.9973], ["Ge", 0.2577, 0.9748, 0.9951], ["Si", 0.0157, 0.7273, 0.0143], ["Ge", 0.2324, 0.5244, 0.0059], ["Si", 0.5224, 0.2534, 0.9929], ["Ge", 0.7314, 0.0414, 0.0082], ["Si", 0.4595, 0.7465, 0.9935], ["Ge", 0.6852, 0.5449, 0.9948], ["Si", 0.019, 0.5337, 0.513], ["N", 0.5469, 0.6567, 0.5908], ["Si", 0.204, 0.9317, 0.8426], ["O", 0.7155, 0.8434, 0.6166], ["N", 0.961, 0.4644, 0.9001], ["Si", 0.0419, 0.8446, 0.8835], ["O", 0.4341, 0.0843, 0.7994], ["N", 0.5613, 0.4455, 0.5277], ["Si", 0.6214, 0.9361, 0.6387], ["Si", 0.756, 0.1615, 0.7673], ["O", 0.8828, 0.8962, 0.4322], ["Si", 0.5317, 0.9759, 0.797], ["N", 0.0157, 0.57, 0.6132], ["Si", 0.6341, 0.7229, 0.92], ["Si", 0.6683, 0.4142, 0.7469], ["O", 0.1164, 0.6482, 0.6856], ["N", 0.9874, 0.0758, 0.4863], ["O", 0.2711, 0.3638, 0.5876], ["Si", 0.7617, 0.1542, 0.938], ["O", 0.9415, 0.0599, 0.6533], ["N", 0.9507, 0.8802, 0.5403], ["N", 0.1482, 0.9669, 0.8923], ["O", 0.049, 0.4621, 0.4704], ["N", 0.9444, 0.4588, 0.6899], ["N", 0.3973, 0.6643, 0.5324], ["Si", 0.023, 0.091, 0.6123], ["Si", 0.0679, 0.5364, 0.7971], ["O", 0.6767, 0.6536, 0.8065], ["O", 0.5664, 0.9778, 0.4746], ["Si", 0.3683, 0.0825, 0.7067], ["N", 0.3242, 0.8074, 0.9665], ["O", 0.3764, 0.32, 0.4404], ["O", 0.0175, 0.3107, 0.9662], ["O", 0.9335, 0.1041, 0.5707], ["Si", 0.29, 0.9869, 0.6142], ["N", 0.9066, 0.8549, 0.902], ["N", 0.5457, 0.2358, 0.8658], ["O", 0.9574, 0.6623, 0.4979], ["Si", 0.6386, 0.3354, 0.8349], ["O", 0.213, 0.0514, 0.8144], ["Si", 0.181, 0.7215, 0.7237], ["O", 0.3302, 0.4599, 0.7766], ["N", 0.3723, 0.4112, 0.8805], ["N", 0.7248, 0.2063, 0.8188], ["N", 0.3424, 0.1346, 0.5994], ["N", 0.7006, 0.0021, 0.679], ["O", 0.0734, 0.218, 0.8959], ["Si", 0.9012, 0.4143, 0.7399], ["Si", 0.7182, 0.3235, 0.6199], ["Si", 0.1417, 0.6203, 0.5843], ["N", 0.2931, 0.5546, 0.95], ["Si", 0.8692, 0.7536, 0.5241], ["O", 0.1143, 0.8493, 0.7394], ["Si", 0.3887, 0.2551, 0.8693], ["N", 0.6709, 0.7932, 0.7359], ["Si", 0.2773, 0.4498, 0.6289], ["O", 0.5182, 0.8414, 0.6583], ["Si", 0.4978, 0.1697, 0.5971], ["Si", 0.5824, 0.7205, 0.7728], ["Si", 0.8744, 0.5447, 0.5884], ["N", 0.1311, 0.9848, 0.6008], ["Si", 0.0463, 0.7828, 0.7804], ["N", 0.0015, 0.419, 0.7768], ["N", 0.7799, 0.312, 0.7463], ["N", 0.7541, 0.6451, 0.898], ["O", 0.7572, 0.4645, 0.9535], ["Si", 0.633, 0.9474, 0.7236], ["O", 0.1362, 0.76, 0.5726], ["N", 0.6493, 0.1728, 0.9764], ["N", 0.8047, 0.6727, 0.5657], ["O", 0.5004, 0.6145, 0.7518], ["N", 0.7373, 0.0698, 0.8951], ["Si", 0.8213, 0.1049, 0.6789], ["N", 0.1196, 0.6489, 0.9879], ["O", 0.9843, 0.6127, 0.8334], ["Si", 0.7961, 0.9396, 0.9191], ["O", 0.1758, 0.9578, 0.5185], ["Si", 0.6475, 0.1158, 0.8562], ["N", 0.5802, 0.4147, 0.7925], ["O", 0.7895, 0.2335, 0.6535], ["N", 0.7029, 0.4537, 0.8632], ["N", 0.1196, 0.6998, 0.9016], ["O", 0.2805, 0.1409, 0.7428], ["N", 0.5736, 0.6589, 0.9671], ["N", 0.3098, 0.984, 0.6689], ["Si", 0.508, 0.5642, 0.5503], ["O", 0.9244, 0.4716, 0.5459], ["O", 0.6731, 0.8596, 0.9325], ["O", 0.3091, 0.1593, 0.8997], ["O", 0.3965, 0.4355, 0.6559], ["N", 0.6923, 0.2619, 0.4861], ["O", 0.4272, 0.2018, 0.6858], ["O", 0.3337, 0.5069, 0.4764], ["Si", 0.2232, 0.2246, 0.5843], ["Si", 0.6311, 0.3076, 0.5318], ["Si", 0.9787, 0.3149, 0.9169], ["O", 0.8372, 0.2709, 0.9191], ["Si", 0.0615, 0.5251, 0.6644], ["O", 0.3637, 0.6081, 0.8328], ["N", 0.5413, 0.6979, 0.8764], ["N", 0.5666, 0.2886, 0.6286], ["Si", 0.3043, 0.151, 0.7935], ["O", 0.5672, 0.0434, 0.6098], ["O", 0.5886, 0.9865, 0.8441], ["Si", 0.2156, 0.6931, 0.946], ["O", 0.3754, 0.8645, 0.4474], ["O", 0.8528, 0.11, 0.7295], ["Si", 0.6728, 0.7445, 0.5817], ["N", 0.4709, 0.9639, 0.7245], ["O", 0.8363, 0.6862, 0.6798], ["O", 0.2623, 0.588, 0.6114], ["N", 0.7528, 0.7929, 0.4884], ["N", 0.6578, 0.0356, 0.7662], ["Si", 0.4664, 0.4724, 0.7596], ["O", 0.5311, 0.2068, 0.5491], ["O", 0.7374, 0.3038, 0.5698], ["O", 0.8651, 0.3702, 0.4334], ["N", 0.1355, 0.6524, 0.7707], ["N", 0.3121, 0.2806, 0.823], ["N", 0.4928, 0.8192, 0.7984], ["Si", 0.1698, 0.1102, 0.9125], ["O", 0.1714, 0.1969, 0.5368], ["Si", 0.3984, 0.8674, 0.6881], ["N", 0.0751, 0.8496, 0.8283], ["O", 0.9056, 0.7506, 0.7622], ["N", 0.8358, 0.0309, 0.9626], ["O", 0.3194, 0.7536, 0.7069], ["Si", 0.6624, 0.6083, 0.855], ["N", 0.1579, 0.5622, 0.5338], ["Si", 0.8165, 0.5373, 0.676], ["N", 0.7753, 0.4775, 0.6269], ["Si", 0.4242, 0.7417, 0.8414], ["N", 0.7628, 0.5378, 0.7306], ["Si", 0.8978, 0.0245, 0.5296], ["Si", 0.3123, 0.4561, 0.8304], ["N", 0.5885, 0.8386, 0.5473], ["O", 0.1037, 0.215, 0.6154], ["O", 0.3227, 0.8456, 0.8524], ["Si", 0.7993, 0.7058, 0.7302], ["N", 0.5406, 0.4007, 0.7165], ["N", 0.4417, 0.3477, 0.9633], ["Si", 0.6575, 0.9111, 0.5079], ["Si", 0.1013, 0.8932, 0.5586], ["Si", 0.4875, 0.3306, 0.6726], ["O", 0.1674, 0.4245, 0.6611], ["Si", 0.7985, 0.4971, 0.9052], ["Si", 0.3828, 0.4444, 0.9311], ["N", 0.355, 0.8718, 0.5897], ["O", 0.1602, 0.4926, 0.841], ["Si", 0.0564, 0.5725, 0.8761], ["N", 0.1541, 0.0995, 0.9684], ["Si", 0.1396, 0.0948, 0.5021], ["Si", 0.4489, 0.7809, 0.5668], ["O", 0.212, 0.1368, 0.46], ["O", 0.754, 0.0182, 0.521], ["Si", 0.2763, 0.62, 0.5031]]}, "definitions": "The barrier for holes is the channel's valence edge less the insulator's, and that for electrons is the insulator's conduction edge less the channel's. By our own rule, the glass's valence edge passes over one filled level for every 20 anions, which in oxides usually puts it 0.2 to 0.7 eV under the highest, and with nitrogen can put it further. Its conduction edge passes over up to as many empty levels that are spread over fewer than ten atoms.", "notes_on_the_results": {"why_null": "Most of this design's stacks have no gap, so charge can cross their interfaces and pin the line-up. The mean barriers are left null, as are those of each stack with no gap."}, "run_times": ["r²SCAN and HSE06 on the channel's crystal in our DFT code (8 atoms): 120 s on 16 vCPUs (Intel Xeon).", "melt, quench and vibrations of the glass with PET-MAD, 6 runs (125 atoms): 1,807 to 3,124 s each on 4 vCPUs (AMD EPYC).", "r²SCAN relaxation of the glass in our DFT code, 5 runs (125 atoms): 89 to 434 s each on 16 vCPUs (AMD EPYC).", "levels of the glass in our DFT code, once with HSE06 and twice with dielectric-dependent PBE0, 5 runs (125 atoms): 281 to 481 s each on 16 vCPUs (AMD EPYC, Intel Xeon).", "r²SCAN relaxation of the glass in our DFT code, with no result: 279 s on 16 vCPUs (AMD EPYC).", "melt and quench of the insulator on the channel with PET-MAD, 10 runs (244 atoms): 1,077 to 2,234 s each on 16 vCPUs (AMD EPYC).", "r²SCAN relaxation of the stack in our DFT code, 10 runs (244 atoms): 136 to 383 s each on 16 vCPUs (Intel Xeon)."]}